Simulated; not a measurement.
{"formula": "Pd8SiSb2", "space_group": "C2/m", "property": "electric field gradients and quadrupole couplings", "method": {"name": "r²SCAN", "program": "our DFT code", "known_error": "In our tests on 74 crystals, 83 quadrupole couplings of various elements lay typically 10% from the measured ones, and within 25% four times in five, though small ones can be far off."}, "notes": ["The gradients are for atoms at rest. Vzz is the tensor's principal value of largest size. A coupling is the size of eQVzz/h, for the isotope's tabulated quadrupole moment Q (Stone, IAEA, INDC(NDS)-0833, 2021). A site's number counts its element's sites in the structure's order.", "Spin–orbit coupling is left out, which can move the gradients at and beside Sb. In our tests it moved some heavy elements' by next to nothing, and Bi's in Bi₂Se₃ by over half."], "caution": "Some of these results are doubtful; see the notes after them.", "structure": {"cell": {"a": 14.626, "b": 4.33, "c": 5.986, "beta": 110.68}, "sites": [["Pd", "4i", 0.0976, 0, 0.4165], ["Pd", "4i", 0.1532, 0, 0.9394], ["Pd", "4i", 0.3062, 0, 0.7382], ["Pd", "4i", 0.482, 0, 0.2093], ["Si", "2a", 0, 0, 0], ["Sb", "4i", 0.3228, 0, 0.3164]], "relaxed_in": "r²SCAN", "starting_structure": "a calculated one from the Alexandria database"}, "values": {"sites": {"Pd1": {"Vzz_1e21_V_per_m2": 4.1, "asymmetry": 0.45, "isotope": "105Pd", "quadrupole_coupling_size_MHz": 65.4, "highest_NQR_line_MHz": 18.9}, "Pd2": {"Vzz_1e21_V_per_m2": 2.04, "asymmetry": 0.5, "isotope": "105Pd", "quadrupole_coupling_size_MHz": 32.6, "highest_NQR_line_MHz": 9.36}, "Pd3": {"Vzz_1e21_V_per_m2": 2.53, "asymmetry": 0.7, "isotope": "105Pd", "quadrupole_coupling_size_MHz": 40.3, "highest_NQR_line_MHz": 11.2}, "Pd4": {"Vzz_1e21_V_per_m2": 4.42, "asymmetry": 0.12, "isotope": "105Pd", "quadrupole_coupling_size_MHz": 70.6, "highest_NQR_line_MHz": 21.1}, "Si": {"Vzz_1e21_V_per_m2": 2.32, "asymmetry": 0.48}, "Sb": {"Vzz_1e21_V_per_m2": -2.69, "asymmetry": 0.9, "Vzz_axis": "along b", "isotope": "121Sb", "quadrupole_coupling_size_MHz": 35.3, "highest_NQR_line_MHz": 9.48}}}, "ground_state": {"method": "r²SCAN", "program": "our DFT code", "energy_above_hull_meV_per_atom": 38, "magnetic_order": "none"}, "notes_on_the_results": {"notes": ["By Löwdin's projections, Sb's p orbital along the axis of Vzz holds 1.13 electrons, and the two across it 1.10 each on average. These counts move charge from anions to cations, so they compare only between sites with like neighbours, and to about 0.03 electron. In our tests an imbalance of under 0.2 electron followed the gradient poorly.", "The gradient at Pd1, Pd2, Pd3 and Pd4 is what is left of large parts that cancel. In our repeats of gradients over 0.3 × 10²¹ V/m² that passed our other checks, our DFT code's and VASP's sizes differed by over a quarter at 3 of 36 sites of Pd and 12 of 55 of Pt.", "At Pd1, Pd2, Pd3, Pd4 and Si, a coarser mesh of k-points may change the gradient by up to a quarter, or by 0.04 × 10²¹ V/m² where it is small.", "Where the asymmetry is near 1, Vzz's sign and axis say little."]}, "run_times": {"this_property": ["Our DFT code, r²SCAN single point with electric field gradients, 2 runs (11 atoms): 19 s (540 k-points) and 26 s (1,125 k-points) on 16 vCPUs (AMD EPYC).", "Our DFT code, r²SCAN single point (11 atoms, 540 k-points): 22 s on 16 vCPUs (AMD EPYC).", "Together these used 18 vCPU-minutes."]}}